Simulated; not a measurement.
{"subject": "Segregation of Cu in place of Ti to the Σ5 (210)[001] symmetric tilt boundary of TiN (rock salt)", "series": ["Guests in place of Ti at the Σ5 (210)[001] symmetric tilt boundary of TiN (rock salt), in which the guest changes", "Cu in place of Ti at the grain boundaries of TiN (rock salt), in which the boundary changes"], "method": "Plane-wave PAW r²SCAN, at a cutoff of 510 eV, with no spin–orbit coupling, zero-point energy or entropy. The periodic cell has 208 sites and one guest for every 0.80 nm² of the boundary, 8.5 Å from its images. Its size is fixed, and its second boundary, whose atoms are held, is 13.3 Å away. The learned potential PET-MAD proposed forms at the boundary from 30 starts. r²SCAN relaxed 3 of those forms, mostly the likeliest to be lowest. The perfect crystal, in a cell of 128 sites, was searched likewise. Throughout, the perfect crystal included, the guest replaces one Ti atom. It may prefer another sort of site, which isn't compared here. A guest beside a vacancy wasn't tried, and a large one may lie lower there. Relaxations ran to 0.015 eV/Å, looser than the program's default, on 5 k-points with a Gaussian smearing of 0.25 eV. Each energy is a single point on 28 k-points, at a smearing of 0.15 eV, with a search for lower electronic states, extrapolated to no smearing. In those the program solves a few k-points and interpolates to the rest, which isn't its default, and the search's trials take a coarser mesh. The other cells' meshes are about as dense. The other methods are such single points on r²SCAN's lowest structures, scaled to their own volume of TiN: PBEsol (480 eV, lengths × 0.9931) and RPBE (480 eV, lengths × 1.01). Neighbours are an element's atoms up to 1.25 times as far as its nearest. A segregation energy is a form's energy less that of the guest's lowest form in the perfect crystal, so a negative one means that the boundary binds it. Whether the guest would dissolve or precipitate isn't tested.", "known_errors": "In our tests on 6 cases in conducting compounds, twice the area moved the lowest segregation energy by 0.03 eV on average (3% of the mean size, and at most 0.05 eV), and the change in the work of separation by 0.02 eV on average (2% of the mean size, and at most 0.03 eV). Harder searches on other potentials found a form over 0.05 eV lower, in the bulk or at the boundary, in 1 of 20 random cases, and on the faces in 1 of 20. The wider cells were of NiAl, RuAl and TiN, the searches were in those, ZrN and TaN, and neither had a silicide or an antisite.", "lab_check": "Too few measurements could be compared to pass or fail our segregation energies in conducting compounds. Against the only one, a loosely measured free energy in NiAl, r²SCAN bound the guest too strongly, by 438% of the measured size.", "clean_boundary": {"method": "r²SCAN", "crystal": "rock salt", "sigma": 5, "disorientation_deg": 36.87, "energy_J_m2": 1.81, "excess_volume_A": 0.96, "work_of_separation_J_m2": 2.73, "roomiest_hole_radius_A": 2.38, "roomiest_hole_radius_in_the_bulk_A": 1.83, "repeat_in_coincidence_cells": 1, "found_by": "A search of 659 trials on interatomic potentials, ranked by the learned PET-MAD, varied the grains' slide, the boundary's number of atoms and its repeat, at the crystal's composition. r²SCAN relaxed the lowest candidates, and this is the lowest of those that ended soundly, or the simplest that ties with it."}, "in_the_perfect_crystal": [{"form": "in place of Ti", "r²SCAN": {"site_without_the_guest": {"neighbours": "6 N at a mean 2.12 Å", "Voronoi_volume_A3": 9.5}, "guest_to_neighbours_A": {"N": [2.17, 2.18, 2.18, 2.18, 2.19, 2.19], "Ti": [2.95, 2.95, 2.96, 2.96, 2.96, 2.96, 2.97, 2.97, 2.97, 2.97, 2.97, 2.97]}, "guest_Voronoi_volume_A3": 10.3, "largest_move_of_the_host_A": 0.07, "guest_Bader_charge_e": 0.77}}], "at_the_boundary": [{"form": "off its site, 0.6 Å from the plane, with one Ti site (the tightest) left empty 2.3 Å away", "such_places_per_nm2": 9.99, "r²SCAN": {"site_without_the_guest": {"neighbours": "6 N at a mean 2.12 Å", "Voronoi_volume_A3": 9.5}, "guest_off_that_site_A": 2.31, "guest_to_neighbours_A": {"N": [1.86, 1.99], "Ti": [2.53, 2.71, 2.78, 2.78, 2.83, 2.85, 2.85]}, "guest_Voronoi_volume_A3": 14.7, "largest_move_of_the_host_A": 0.19, "guest_Bader_charge_e": -0.2, "segregation_energy_eV": -0.89}}, {"form": "in place of Ti, 2.0 Å from the plane (the roomiest site)", "such_places_per_nm2": 9.99, "r²SCAN": {"site_without_the_guest": {"neighbours": "5 N at a mean 2.07 Å", "Voronoi_volume_A3": 11.9}, "guest_off_that_site_A": 0.35, "guest_to_neighbours_A": {"N": [2.05, 2.18, 2.18, 2.18, 2.37], "Ti": [2.8, 2.81, 2.95, 2.95, 3.03, 3.08, 3.11, 3.11, 3.12, 3.22]}, "guest_Voronoi_volume_A3": 13.7, "largest_move_of_the_host_A": 0.07, "guest_Bader_charge_e": 0.69, "segregation_energy_eV": -0.88}}, {"form": "in place of Ti, 0.5 Å from the plane", "such_places_per_nm2": 9.99, "r²SCAN": {"site_without_the_guest": {"neighbours": "5 N at a mean 2.06 Å", "Voronoi_volume_A3": 11.3}, "guest_off_that_site_A": 0.86, "guest_to_neighbours_A": {"N": [1.84, 1.85]}, "guest_Voronoi_volume_A3": 13.4, "largest_move_of_the_host_A": 0.17, "guest_Bader_charge_e": 0.56, "segregation_energy_eV": -0.51}}], "lowest_form": {"segregation_energy_eV": {"r²SCAN": -0.89, "PBEsol": -0.74, "RPBE": -0.88}, "agreement": "The methods agree on the sign. In r²SCAN, PBEsol and RPBE the boundary binds the guest. They span 0.15 eV, or 17% of the largest."}, "cohesion": {"method": "The cell is parted at the weakest cut that was found for the clean boundary (others may be as weak) by 13 Å of vacuum, with a dipole correction, and relaxed. The change in the work of separation is the guest's energy on the faces less that in its lowest form at the boundary (Rice and Wang's measure), so a positive one strengthens it and a negative one embrittles it. This is ideal brittle parting, with no plasticity, and it matters only as far as the guest gathers there. r²SCAN relaxed 3 of the potential's forms on the faces.", "lab_check": "Too few measurements could be compared to pass or fail our changes to cohesion in conducting compounds. r²SCAN had the right sign for 0 of 2 guests that mechanical tests find to strengthen NiAl's boundaries, or for 2 of 2 with the guest left where the cut finds it. No other compound was checked.", "with_the_guest_in_its_lowest_form_on_or_just_under_either_face": {"form": "in place of Ti, in the outermost plane of a face that ends in N and Ti", "r²SCAN": {"site_without_the_guest": {"neighbours": "4 N at a mean 2.03 Å"}, "guest_to_neighbours_A": {"N": [2.02, 2.09, 2.13, 2.41], "Ti": [2.68, 2.8, 2.87, 2.87, 3.0, 3.18]}, "largest_move_of_the_host_A": 0.15, "guest_Bader_charge_e": 0.65, "change_in_work_function_eV": 0.32, "segregation_energy_eV": -1.33}, "change_in_work_of_separation_eV_per_guest": {"r²SCAN": -0.44, "PBEsol": -0.65, "RPBE": -0.46}, "at_this_coverage": {"r²SCAN": {"J_m2": -0.09, "percent_of_the_clean_work": -3.2}}, "agreement": "The methods agree on the sign. In r²SCAN, PBEsol and RPBE it lowers the work of separation of the boundary. They span 0.21 eV, or 32% of the largest."}, "with_the_guest_left_where_that_cut_finds_it": {"form": "in the outermost plane of a face that ends in N and Ti, with one Ti site left empty 1.9 Å away", "r²SCAN": {"site_without_the_guest": {"neighbours": "6 N at a mean 2.13 Å", "Voronoi_volume_A3": 9.6}, "guest_off_that_site_A": 1.9, "guest_to_neighbours_A": {"N": [1.8, 1.81]}, "largest_move_of_the_host_A": 0.34, "guest_Bader_charge_e": 0.22, "change_in_work_function_eV": 0.39, "segregation_energy_eV": -1.28}, "change_in_work_of_separation_eV_per_guest": {"r²SCAN": -0.39, "PBEsol": -0.41, "RPBE": -0.46}, "at_this_coverage": {"r²SCAN": {"J_m2": -0.08, "percent_of_the_clean_work": -2.9}}, "agreement": "The methods agree on the sign. In r²SCAN, PBEsol and RPBE it lowers the work of this parting, which isn't the easiest. They span 0.07 eV, or 15% of the largest."}}, "structure": {"about": "The lowest form at the boundary, relaxed in r²SCAN, in Å, from the guest outwards. The boundary is normal to z.", "cell": [[8.464, 0.0, 0.0], [0.0, 9.463, 0.0], [0.0, 0.0, 26.529]], "atoms": "Cu 0.00 0.00 0.00; N 0.00 -1.17 -1.45; N 0.00 1.96 -0.32; Ti 0.00 1.93 1.64; Ti 0.00 -1.00 2.52; Ti 2.11 -1.06 -1.47; Ti -2.11 -1.06 -1.47; Ti 0.00 -2.80 -0.42; Ti 2.10 1.88 -0.44; Ti -2.10 1.88 -0.44; N -2.15 0.84 -2.25; N 2.15 0.84 -2.25; N 2.13 1.92 1.58; N -2.13 1.92 1.58; N 0.00 -2.88 1.60; N -2.13 -1.02 2.51; N 2.13 -1.02 2.51; N 0.00 0.88 3.43; N 2.11 -2.87 -0.41; N -2.11 -2.87 -0.41; Ti 2.11 -2.74 1.59; Ti -2.11 -2.74 1.59; Ti 0.00 -1.96 -3.27; Ti 0.00 3.55 -1.50; Ti -2.13 0.79 3.38; Ti 2.13 0.79 3.38; N 0.00 -0.14 -4.25; N 0.00 2.77 -3.27; N -2.11 -2.00 -3.21; N 2.11 -2.00 -3.21; N -2.11 3.64 -1.33; N 2.11 3.64 -1.33; N 0.00 -3.90 -2.21; N 0.00 3.72 2.52; N 4.23 -1.05 -1.32; Ti -2.05 -0.06 -4.13; Ti 2.05 -0.06 -4.13; N 4.23 1.84 -0.40; Ti -2.09 2.64 -3.23; Ti 2.09 2.64 -3.23; N 0.00 -1.97 4.37; Ti -4.23 0.74 -2.21; Ti 4.23 1.99 1.60; Ti -2.10 3.67 2.65; Ti 2.10 3.67 2.65; Ti 2.10 -3.98 -2.18; Ti -2.10 -3.98 -2.18; Ti 4.23 -2.78 -0.44; Ti -4.23 -1.07 2.65; Ti 0.00 -3.90 3.36; Ti 0.00 2.74 4.43; Ti -2.08 -2.00 4.41; Ti 2.08 -2.00 4.41; N 4.23 -2.83 1.56; Ti 0.00 -0.05 5.32; Ti 0.00 1.77 -5.04; N -4.23 0.88 3.39; N -2.12 -3.84 3.39; N 2.12 -3.84 3.39; N -2.11 2.76 4.38; N 2.12 2.76 4.38; Ti 4.23 -2.03 -3.25; N -2.11 -0.08 5.32; N 2.12 -0.08 5.32; Ti 4.23 3.61 -1.47; N -2.12 1.78 -5.14; N 2.12 1.78 -5.14; N 0.00 -2.93 -5.15; N -4.23 -0.11 -4.16; N -4.23 2.72 -3.21; N -4.23 3.72 2.48; N -4.23 -3.90 -2.22; Ti 0.00 -1.08 -6.11; Ti 2.12 -2.91 -5.10; Ti -2.12 -2.91 -5.10; Ti 0.00 4.68 -4.18; N -4.23 -1.97 4.38; N -2.11 -1.05 -6.06; N 2.12 -1.05 -6.06; N -2.11 4.63 -4.15; N 2.11 4.63 -4.15; N 0.00 1.81 6.31; Ti -4.23 -3.93 3.36; Ti -4.23 2.75 4.41; Ti -4.23 -0.04 5.34; Ti -4.23 1.80 -5.08; Ti -2.11 1.83 6.26; Ti 2.11 1.83 6.26; Ti 0.00 -2.91 6.27; N 0.00 0.85 -6.98; N 0.00 4.66 5.33; N 0.00 3.68 -6.06; N -2.12 -2.91 6.31; N 2.12 -2.91 6.31; N -4.23 -2.94 -5.14; N 0.00 -1.03 7.22; Ti -2.11 0.83 -7.02; Ti 2.12 0.83 -7.01; Ti -2.11 3.69 -6.05; Ti 2.11 3.69 -6.05; Ti -2.12 4.69 5.34; Ti 2.12 4.69 5.34; Ti -4.23 -1.04 -6.05; Ti -4.23 4.66 -4.16; Ti -2.12 -1.02 7.22; Ti 2.12 -1.02 7.22; N -4.23 1.82 6.31; Ti 0.00 -3.90 -7.01; Ti -4.23 -2.90 6.25; Ti 0.00 3.71 7.23; N -4.23 0.85 -6.96; Ti 0.00 0.85 8.19; N 0.00 -2.00 -7.99; N -4.23 4.66 5.32; N -4.23 3.68 -6.05; N -2.11 -3.89 -6.97; N 2.12 -3.89 -6.97; Ti 0.00 2.71 -7.94; N -2.11 3.71 7.22; N 2.12 3.71 7.22; N -4.23 -1.03 7.22; N -2.11 0.87 8.14; N 2.12 0.87 8.14; Ti -2.12 -2.04 -7.96; Ti 2.12 -2.04 -7.96; N -2.11 2.74 -7.95; N 2.12 2.74 -7.95; Ti 0.00 -0.06 -8.88; N 0.00 -3.87 8.14; Ti -4.23 -3.91 -7.01; N -2.11 -0.09 -8.90; N 2.12 -0.09 -8.90; Ti -4.23 3.71 7.22; N -4.23 -1.99 -7.95; Ti -4.23 0.85 8.19; Ti -2.11 -3.88 8.18; Ti 2.12 -3.88 8.18; Ti 0.00 -2.01 9.11; Ti -4.23 2.70 -7.93; N 0.00 2.76 9.13; N -2.11 -1.97 9.12; N 2.12 -1.97 9.12; Ti -2.12 2.72 9.11; Ti 2.12 2.72 9.11; Ti -4.23 -0.06 -8.87; N -4.23 -3.86 8.13; N 0.00 1.80 -9.87; N 0.00 4.64 -8.90; N 0.00 -0.07 10.07; Ti -2.12 4.66 -8.87; Ti 2.12 4.66 -8.86; Ti -4.23 -2.01 9.11; Ti -2.12 -0.06 10.03; Ti 2.12 -0.06 10.03; Ti 0.00 -2.83 -9.91; Ti -2.11 1.89 -9.91; Ti 2.12 1.89 -9.91; N -4.23 2.76 9.12; N -2.12 -2.94 -9.88; N 2.12 -2.94 -9.88; N 0.00 -1.03 -10.80; N -4.23 4.64 -8.90; N -4.23 1.80 -9.87; Ti -2.12 -0.99 -10.64; Ti 2.12 -0.99 -10.64; N -4.23 -0.07 10.06; Ti 0.00 4.68 10.03; Ti -4.23 -2.84 -9.91; Ti 0.00 1.89 11.08; Ti 0.00 3.74 -10.64; N -2.12 4.66 10.07; N 2.12 4.66 10.06; N -2.11 1.80 11.04; N 2.12 1.80 11.04; N 0.00 -2.93 11.05; N -2.11 3.70 -10.80; N 2.12 3.70 -10.80; Ti -2.11 -2.84 11.08; Ti 2.12 -2.84 11.08; N -4.23 -1.03 -10.80; Ti 0.00 0.70 -11.67; Ti 0.00 -0.98 11.80; Ti -4.23 4.68 10.03; N -2.11 0.79 -11.70; N 2.12 0.79 -11.70; Ti -4.23 1.89 11.08; Ti -4.23 3.74 -10.64; N -4.23 -2.93 11.04; N -2.11 -1.03 11.97; N 2.12 -1.03 11.97; N 0.00 -3.94 -11.70; Ti -4.23 0.70 -11.67; Ti -2.11 -4.03 -11.67; Ti 2.12 -4.03 -11.67; N 0.00 3.70 11.97; Ti -2.12 3.75 11.81; Ti 2.12 3.75 11.81; Ti -4.23 -0.98 11.80; N 0.00 0.79 12.87; Ti -2.11 0.70 12.83; Ti 2.12 0.70 12.83; N -4.23 -3.94 -11.70; N -4.23 3.70 11.97; Ti 0.00 -4.03 12.83; N -4.23 0.79 12.87; N -2.11 -3.94 12.87; N 2.12 -3.94 12.87; Ti -4.23 -4.03 12.83"}, "run_times": ["relaxations with the learned potential PET-MAD, which propose the guest's sites, 3 runs (128 to 208 atoms): 106 to 249 s each on 16 vCPUs (AMD EPYC).", "r²SCAN relaxation, 7 runs (128 to 208 atoms): 115 to 1,668 s each on 8 vCPUs (AMD EPYC, Intel Xeon).", "r²SCAN single point, with a search for lower electronic states, in the DFT code (128 atoms): 31 s on one H200.", "r²SCAN single point, with a search for lower electronic states, in the DFT code, 5 runs (128 to 208 atoms): 282 to 3,373 s each on 16 vCPUs (AMD EPYC, Intel Xeon).", "PBEsol stresses of the perfect crystal, for its lattice, in the DFT code (2 atoms): 5 s on 16 vCPUs (AMD EPYC).", "PBEsol single point, with a search for lower electronic states, in the DFT code, 3 runs (128 to 208 atoms): 329 to 1,816 s each on 16 vCPUs (AMD EPYC, Intel Xeon).", "PBEsol single point, with a search for lower electronic states, in the DFT code (128 atoms): 26 s on one H200.", "RPBE stresses of the perfect crystal, for its lattice, in the DFT code (2 atoms): 5 s on 16 vCPUs (AMD EPYC).", "RPBE single point, with a search for lower electronic states, in the DFT code, 5 runs (128 to 208 atoms): 450 to 2,023 s each on 16 vCPUs (AMD EPYC, Intel Xeon).", "RPBE single point, with a search for lower electronic states, in the DFT code (128 atoms): 25 s on one H200.", "r²SCAN relaxation (208 atoms): 23 s on one H100.", "r²SCAN relaxation, 4 runs (208 atoms): 539 to 557 s each on 16 vCPUs (AMD EPYC, Intel Xeon).", "r²SCAN single point, with a search for lower electronic states, in the DFT code, in which at least one calculation stopped for want of memory, 3 runs: 172 to 203 s each on 16 vCPUs (AMD EPYC 9755).", "r²SCAN single point, with a search for lower electronic states, in the DFT code (208 atoms): 80 s on one H100.", "r²SCAN single point, with a search for lower electronic states, in the DFT code, 2 runs (208 atoms): 959 to 1,123 s each on 32 vCPUs (AMD EPYC).", "PBEsol single point, with a search for lower electronic states, in the DFT code, in which at least one calculation stopped for want of memory, 2 runs: 211 to 244 s each on 16 vCPUs (AMD EPYC, Intel Xeon 6975P-C).", "PBEsol single point, with a search for lower electronic states, in the DFT code, 3 runs (208 atoms): 43 to 50 s each on one H100.", "RPBE single point, with a search for lower electronic states, in the DFT code (208 atoms): 40 s on one H100."]}